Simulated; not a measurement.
{"formula": "SrBiO2Br", "space_group": "Cmcm", "property": "spin–orbit splittings at the band edges", "method": {"name": "r²SCAN with spin–orbit coupling", "program": "dft", "known_error": "In our tests on 11 semiconductors with no atom heavier than tellurium, r²SCAN's split-off energies were typically 5% under the measured ones (in Carrier and Wei, arXiv:cond-mat/0403409), while its gaps are usually too narrow, and its spin splittings have had only one test against measurement (Sakano et al., arXiv:1205.3005)."}, "notes": ["The bands, and so the gap, were made self-consistent with spin–orbit coupling, with no atom moved.", "The crystal has an inversion, which with time reversal keeps every level twofold, so no band's spins are split.", "Coordinates of k are in the reciprocal axes of the conventional cell.", "The remaining notes are on the crystal's structure and ground state.", "With spin–orbit coupling a gap in r²SCAN is usually too narrow, so it needn't be nearer the real one than the gap without."], "values": {"r²SCAN_gap_without_the_coupling_eV": 3.67, "r²SCAN_gap_with_the_coupling_eV": 3.44, "valence_top_at": "near k = (0.53, 0.03, 0)", "conduction_bottom_at": "near k = (0.25, 0, 0)", "valence_spin_splitting_meV": 0, "valence_spin_splitting_coefficient_α_eV_Å": 0, "conduction_spin_splitting_meV": 0, "conduction_spin_splitting_coefficient_α_eV_Å": 0}, "structure": {"cell": {"a": 5.8, "b": 12.925, "c": 5.674}, "sites": [["Sr", "4c", 0, 0.1029, 0.25], ["Bi", "4c", 0, 0.4217, 0.25], ["O", "8e", 0.268, 0, 0], ["Br", "4c", 0, 0.7555, 0.25]], "relaxed_in": "r²SCAN", "starting_structure": "a measured one from the Crystallography Open Database"}, "ground_state": {"method": "r²SCAN", "program": "dft", "energy_above_hull_meV_per_atom": 0, "magnetic_order": "none"}, "notes_on_the_results": {"notes": ["Without the coupling, neither edge is a threefold level that lies clear of the other bands, so no split-off energy is given.", "The remaining notes are on the crystal's structure and ground state.", "Without spin–orbit coupling, a wide gap in r²SCAN of an oxide of Bi is typically within about 10% of the measured edge of absorption."]}, "run_times": {"this_property": ["r²SCAN+SOC single point with band energies (10 atoms, 48 k-points, with a search for the band edges over many further k-points): 11 s on 16 vCPUs (AMD EPYC)."]}}